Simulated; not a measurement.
{"formula": "Sn3IrS8", "space_group": "R-3m", "property": "relaxed structure and formation energy", "method": {"name": "r²SCAN+rVV10", "program": "dft", "known_error": "On layered crystals in our tests, it missed measured formation enthalpies by 0.08 eV per atom and volumes by 1.9% on average. Its competing phases and elements may have used any of our builds. Put on one zero, their energies agreed within 0.13 meV per atom in nine of ten, but about one magnetic run in fifty ended in another state."}, "notes": ["A learned potential took the relaxation's first steps, and DFT finished it. No distortion of lower symmetry was looked for, except any that an order of spins or orbitals brings, so the crystal may be unstable against one.", "The values with spin–orbit coupling rest on a further run, with no atom moved. All the others leave it out.", "The hull is built from a list of measured and predicted phases of these elements, in the same method. Most of those were relaxed by a learned potential and then loosely by DFT, which in a few left the potential's cell as it was.", "In our tests the cohesive energies of 22 transition metals missed by 0.4 eV per atom on average, and a compound carries its elements' errors in proportion.", "The states at the Fermi level are averaged over about 0.1 eV.", "A label such as S1 counts that element's sites, in the structure's order."], "values": {"formation_energy_eV_per_atom": -0.481, "energy_above_hull_meV_per_atom": 43, "cohesive_energy_eV_per_atom": 4.03, "band_gap_eV": 0.0, "states_at_fermi_level_per_eV_per_atom": 0.69, "unenhanced_sommerfeld_coefficient_mJ_per_K2_per_mol_of_atoms": 1.61, "density_g_per_cm3": 5.14, "volume_Å3_per_atom": 21.68, "magnetic_order": "none", "formation_energy_with_spin_orbit_eV_per_atom": -0.479, "band_gap_with_spin_orbit_eV": 0.0, "states_at_fermi_level_with_spin_orbit_per_eV_per_atom": 0.68, "dimensions_of_bonding": 2, "is_polar": false, "nearest_neighbours_Å": {"Ir–S": 2.38, "Sn–S": 2.56}, "neighbours": {"Sn": "6 S (4 at 2.56 and 2 at 2.58 Å) [SnS₆ octahedron, angles 81 to 99°]", "Ir": "6 S at 2.38 Å [IrS₆ octahedron]", "S1": "3 Sn at 2.58 Å", "S2": "1 Ir at 2.38 Å and 2 Sn at 2.56 Å"}, "shortest_distances_of_other_pairs_Å": {"Sn–Sn": 3.65, "Sn–Ir": 3.65}, "lowest_mixture_of_other_formulas": [{"formula": "SnS2", "space_group": "P-3m1", "share_of_atoms": 0.75, "formation_energy_eV_per_atom": -0.521, "structure_is_from": "the Materials Project"}, {"formula": "IrS2", "space_group": "Pnma", "share_of_atoms": 0.25, "formation_energy_eV_per_atom": -0.531, "structure_is_from": "the Materials Project"}], "energy_above_that_mixture_meV_per_atom": 43}, "structure": {"cell": {"a": 7.305, "c": 16.887}, "sites": [["Sn", "9d", 0.5, 0, 0.5], ["Ir", "3b", 0, 0, 0.5], ["S", "6c", 0, 0, 0.2546], ["S", "18h", 0.1552, 0.8448, 0.5795]], "relaxed_in": "r²SCAN+rVV10", "before_relaxation": {"source": "a calculated one from the Alexandria database", "space_group": "R-3m", "cell": {"a": 7.378, "c": 18.219}, "sites": [["Sn", "9d", 0.5, 0, 0.5], ["Ir", "3b", 0, 0, 0.5], ["S", "6c", 0, 0, 0.2497], ["S", "18h", 0.1543, 0.8457, 0.5741]]}}, "notes_on_the_results": {"notes": ["Through its 6 S, Sn shares edges with 4 Sn and 2 Ir. Through its 6 S, Ir shares edges with 6 Sn.", "The strongest bonds, judged by their lengths, form layers, and the shortest contact between those is S–S at 3.42 Å.", "The formation energy is relative to grey Sn, fcc Ir and orthorhombic S₈.", "Another structure of this formula, one from Alexandria in space group C2/m, is level with the crystal, and has nearly the same volume.", "No lower state came from starting with parallel or opposed spins.", "Its Fermi level lies about 0.2 eV below a gap of about 1.4 eV, with 1 hole between them for every 12 atoms."]}, "run_times": {"relaxation_and_ground_state": ["The learned potential PET-MAD, first guess at the structure, which DFT may not use (12 atoms): 10 s on 4 vCPUs (Intel Xeon).", "r²SCAN+rVV10 single point, 7 runs (12 atoms): from 9 s (5×5×5 k-mesh, light settings) to 13 s (5×5×5 k-mesh, spin-polarised, light settings) on 4 vCPUs (AMD EPYC), summing to 77 s.", "r²SCAN+rVV10 single point, 3 runs (24 atoms, spin-polarised, light settings): from 11 s (98 k-points) to 25 s (108 k-points) on 16 vCPUs (AMD EPYC), summing to 52 s.", "r²SCAN+rVV10 relaxation, 4 runs (12 atoms): from 12 s (7×7×7 k-mesh, 2 steps) to 25 s (5×5×5 k-mesh, spin-polarised, 9 steps) on 16 vCPUs (AMD EPYC), summing to 70 s.", "r²SCAN+rVV10 single point with band energies (12 atoms, 6×6×6 k-mesh, bands at 111 k-points): 12 s on 16 vCPUs (AMD EPYC).", "r²SCAN+rVV10 single point with density of states (12 atoms, 4×4×4 k-mesh, 8×8×8 k-mesh for the density of states): 8 s on 16 vCPUs (AMD EPYC).", "r²SCAN+rVV10+SOC single point with density of states (12 atoms, 4×4×4 k-mesh, 8×8×8 k-mesh for the density of states): 18 s on 16 vCPUs (AMD EPYC).", "Together these used 48 vCPU-minutes."]}}